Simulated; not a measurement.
{"material": "amorphous SiO₂/largely crystalline HfO₂ with an oxide layer of Th, at 3.6×10¹⁴ cations/cm²", "family": "thinner and thicker dipole layers between amorphous silica and largely crystalline hafnia", "design": {"dopant": "Th", "codopant": null, "share": 50, "cations": 4}, "added_cations_1e14_per_cm2": {"Th": 3.63}, "method": "Learned potentials made this structure. NEP89 quenched the two films, and PET-MAD relaxed them, and then, with every mass set to 25 u, melted the middle of the stack at 5000 K, held it at 3200 K for 4.5 ps, cooled it to 1400 K in 9 ps and then to 100 K, and relaxed it. r²SCAN at 500 eV (PAW, Γ point, dipole correction) then relaxed it for up to 12 steps, towards 0.12 eV/Å. Atoms tagged 0 stayed where the potentials put them, and those tagged 2 moved as one body. The undoped stacks' and crystalline oxides' values were calculated beforehand in the DFT code, with the same PAW files. A threshold shift is the vacuum step of a blank, which is the same stack with a layer of HfO₂, less this stack's. The blank's layer has as many cations as this one. What HSE06 adds to the blank is taken from a blank with eight. No cell was tested for whether bonds still join the silica to the hafnia.", "check_against_measurements": "At this dose the method failed its check. With La, Al and Y, mean shifts from the blank were 0.165 V off, where predicting no shift gives 0.166, though the three came out in the measured order. From the stack with no layer, which wasn't the check's zero, they were 0.05 V off. The measured values were interpolated or scaled from other doses, and the other elements and quantities are unchecked at this one. No measured shift was compared for Th.", "limits": "There is no silicon channel, gate metal or fixed charge, and the layer was put at the interface by hand. The potentials have no explicit long-range electrostatics. PET-MAD's energies favour large dipoles more than r²SCAN's do, so it probably exaggerates differences between layers. The slab's free faces can set its gap. The melt's height is fixed by an assumed volume for each oxide, which the added thickness mostly repeats.", "note": "This is one small glass. Its step scatters from glass to glass by 0.6 to 1.2 V, depending on the layer, so only the mean of many is a prediction. A state's shares are as the DFT code divides it among the atoms, and another division would give other shares.", "zero_of_the_shifts": "The blank only adds HfO₂ to HfO₂, which should shift nothing, yet its vacuum step lies 0.21 ± 0.05 V from that of the stack with no layer, for an unknown cause. So the zero of these shifts is unsure by about that much, and those from the blank were mostly more negative than the measured ones.", "threshold_shift_of_all_cells_V": {"mean": -0.391, "standard_error": 0.071, "cells": 128, "mean_from_the_stack_with_no_layer": -0.178}, "r2SCAN": {"vacuum_step_hafnia_less_silica_eV": 1.054, "slab_gap_eV": 1.807, "highest_filled_state_shares": {"O": 0.95, "Si": 0.0, "Hf": 0.05, "Th": 0.0}, "lowest_empty_state_shares": {"O": 0.52, "Si": 0.48, "Hf": 0.0, "Th": 0.0}, "threshold_shift_V": -2.243, "largest_force_left_eV_per_angstrom": 0.109, "dopants": {"Th": {"effective_coordination_number": 5.41, "oxygen_bond_angstrom": 2.321, "share_of_its_oxygens_on_Si": 0.48, "share_of_its_oxygens_on_Hf": 0.67}}, "Si_O_Si_bridges": 41, "oxygens_on_one_Si": 13, "O_O_bonds": 0}, "structure_from_the_learned_potentials": {"cell_angstrom": [10.5, 10.5, 28.0], "elements": "O O Si O O O O O O O Si O O O Si Si O O Si Si O O Si Si O O Si O Si Si O Si Si Si Si Si O Si Si O Si O Si O O O O O Si O O O O O O Si O O O O O O O Si O O Si O O O O O O Hf Hf Hf O O O Hf O O O O O Hf O O O Hf Hf Hf O O O Hf O O O O O Hf O O O O O O O Hf O O O O Hf O Hf O O Hf Hf O O O Hf O O O O O Hf O Hf Hf Hf Hf O Hf O O O Hf O Hf O Th O Th O O O Th O O Th O", "tags": "101000101101001011110110100000111000111111111010111100001000001000010111221122212111221111121222212112122121221211111212211122222221111211122221111111111111", "positions_angstrom": [[8.696, 8.913, 9.92], [10.096, 2.97, 6.019], [1.232, 0.703, 11.613], [10.276, 7.886, 8.142], [8.275, 9.634, 7.499], [0.673, 5.413, 7.261], [8.19, 5.181, 10.199], [6.567, 9.819, 5.354], [3.55, 6.701, 11.139], [4.441, 6.419, 14.159], [7.968, 6.648, 6.368], [7.61, 7.041, 13.407], [10.433, 0.871, 7.564], [6.603, 4.826, 8.36], [8.948, 7.876, 13.642], [10.237, 1.318, 6.009], [0.83, 4.086, 13.87], [1.697, 0.617, 9.878], [7.822, 2.644, 12.352], [2.505, 5.636, 10.551], [8.426, 7.992, 5.512], [6.286, 1.97, 12.51], [0.748, 7.941, 15.391], [3.906, 7.888, 7.918], [10.252, 0.135, 11.303], [9.047, 0.356, 5.384], [1.273, 0.52, 8.394], [5.052, 3.951, 6.538], [8.095, 9.594, 5.886], [8.754, 8.41, 8.451], [8.355, 2.611, 10.75], [4.796, 7.695, 10.733], [4.318, 3.302, 9.994], [2.573, 0.771, 5.855], [4.541, 2.48, 6.989], [5.128, 10.182, 6.019], [6.037, 6.706, 10.322], [4.691, 2.457, 12.749], [9.06, 9.536, 11.362], [9.624, 8.292, 12.22], [6.612, 5.268, 9.912], [5.204, 8.729, 11.84], [0.824, 3.795, 12.28], [3.161, 4.42, 9.709], [2.036, 4.94, 11.979], [2.347, 10.496, 7.29], [7.725, 10.217, 11.87], [4.578, 6.407, 7.769], [9.132, 3.874, 10.053], [1.3, 6.281, 9.685], [5.652, 4.086, 10.508], [10.328, 4.235, 11.086], [7.896, 7.128, 7.937], [5.435, 1.147, 6.701], [3.135, 2.264, 6.193], [9.962, 4.317, 6.981], [8.843, 1.856, 13.353], [4.354, 2.448, 8.596], [2.32, 7.533, 7.679], [6.473, 6.124, 6.011], [8.878, 5.3, 6.258], [1.109, 0.936, 5.174], [4.213, 8.449, 9.392], [0.96, 6.769, 8.155], [9.624, 3.639, 8.428], [4.681, 8.892, 6.904], [5.628, 5.337, 7.162], [1.218, 2.296, 11.872], [3.78, 10.468, 5.095], [8.458, 9.267, 14.354], [4.48, 3.956, 13.334], [2.076, 10.494, 12.729], [5.692, 5.612, 20.894], [6.946, 2.11, 22.476], [7.944, 3.432, 17.364], [6.163, 0.256, 17.101], [8.415, 5.615, 21.081], [5.692, 2.111, 20.894], [5.654, 0.362, 22.85], [2.738, 0.147, 14.861], [5.653, 7.367, 22.85], [4.343, 9.337, 14.519], [9.546, 1.915, 17.08], [3.974, 6.26, 17.12], [0.4, 3.863, 22.842], [9.531, 7.363, 21.369], [10.088, 7.15, 14.519], [6.244, 7.091, 16.047], [7.156, 3.764, 15.688], [1.07, 3.475, 16.114], [0.302, 1.742, 18.777], [6.949, 9.109, 22.476], [0.093, 8.017, 16.888], [3.167, 2.114, 21.09], [5.695, 9.108, 20.892], [9.529, 3.863, 21.368], [0.4, 0.362, 22.843], [9.446, 7.328, 19.218], [8.416, 9.112, 21.082], [7.834, 5.326, 18.074], [2.817, 4.193, 15.624], [4.279, 7.366, 21.38], [5.027, 9.004, 17.326], [8.096, 7.361, 22.899], [2.841, 3.863, 22.902], [7.478, 9.444, 17.833], [5.653, 3.865, 22.851], [4.221, 0.461, 19.18], [8.094, 3.863, 22.894], [1.691, 9.112, 22.476], [9.697, 3.637, 19.176], [0.399, 7.363, 22.843], [1.888, 7.772, 18.939], [1.561, 10.48, 18.568], [3.052, 5.844, 18.745], [3.975, 4.017, 19.127], [3.998, 2.184, 18.189], [0.442, 5.607, 20.886], [1.918, 2.539, 17.796], [1.693, 5.611, 22.474], [6.948, 5.613, 22.475], [0.813, 9.51, 14.851], [7.042, 0.605, 15.413], [4.064, 1.069, 16.514], [9.53, 0.364, 21.37], [3.164, 9.115, 21.09], [2.84, 0.364, 22.905], [3.165, 5.614, 21.088], [0.439, 2.111, 20.888], [8.096, 0.362, 22.897], [4.28, 0.364, 21.381], [9.65, 0.194, 19.257], [0.191, 8.912, 18.723], [4.161, 7.704, 15.75], [3.275, 9.225, 18.454], [4.281, 3.865, 21.379], [1.377, 5.189, 17.896], [2.856, 5.242, 14.029], [6.249, 2.162, 17.884], [0.441, 9.108, 20.888], [8.412, 2.112, 21.082], [1.693, 2.112, 22.474], [2.839, 7.363, 22.903], [9.979, 5.489, 18.386], [2.082, 7.002, 15.027], [6.527, 5.357, 14.317], [1.203, 1.608, 15.253], [6.62, 7.463, 18.206], [4.199, 1.27, 13.705], [4.376, 7.468, 19.302], [3.992, 2.341, 11.248], [6.147, 10.064, 13.372], [9.812, 4.452, 16.6], [2.714, 9.112, 16.486], [9.474, 0.622, 15.075], [7.626, 4.162, 12.794]]}, "structure_after_r2SCAN": {"cell_angstrom": [10.5, 10.5, 28.0], "elements": "O O Si O O O O O O O Si O O O Si Si O O Si Si O O Si Si O O Si O Si Si O Si Si Si Si Si O Si Si O Si O Si O O O O O Si O O O O O O Si O O O O O O O Si O O Si O O O O O O Hf Hf Hf O O O Hf O O O O O Hf O O O Hf Hf Hf O O O Hf O O O O O Hf O O O O O O O Hf O O O O Hf O Hf O O Hf Hf O O O Hf O O O O O Hf O Hf Hf Hf Hf O Hf O O O Hf O Hf O Th O Th O O O Th O O Th O", "tags": "101000101101001011110110100000111000111111111010111100001000001000010111221122212111221111121222212112122121221211111212211122222221111211122221111111111111", "positions_angstrom": [[8.648, 8.951, 9.886], [10.096, 2.97, 6.019], [1.174, 0.619, 11.599], [10.276, 7.886, 8.142], [8.275, 9.634, 7.499], [0.673, 5.413, 7.261], [8.142, 5.135, 10.21], [6.567, 9.819, 5.354], [3.509, 6.592, 11.062], [4.241, 6.225, 14.076], [7.968, 6.648, 6.368], [7.433, 6.818, 13.272], [10.433, 0.871, 7.564], [6.603, 4.826, 8.36], [8.75, 7.673, 13.526], [10.237, 1.318, 6.009], [0.645, 3.972, 13.836], [1.646, 0.589, 9.88], [7.706, 2.549, 12.314], [2.415, 5.552, 10.552], [8.426, 7.992, 5.512], [6.172, 1.87, 12.456], [0.558, 7.801, 15.223], [3.906, 7.888, 7.918], [10.192, 0.055, 11.329], [9.047, 0.356, 5.384], [1.273, 0.52, 8.394], [5.052, 3.951, 6.538], [8.095, 9.594, 5.886], [8.754, 8.41, 8.451], [8.251, 2.544, 10.698], [4.726, 7.625, 10.712], [4.245, 3.272, 9.999], [2.573, 0.771, 5.855], [4.541, 2.48, 6.989], [5.128, 10.182, 6.019], [6.007, 6.701, 10.284], [4.581, 2.318, 12.724], [8.96, 9.498, 11.365], [9.452, 8.179, 12.144], [6.567, 5.246, 9.925], [5.075, 8.637, 11.846], [0.713, 3.698, 12.256], [3.035, 4.327, 9.691], [1.931, 4.851, 11.97], [2.347, 10.496, 7.29], [7.628, 10.186, 11.844], [4.578, 6.407, 7.769], [9.05, 3.809, 10.037], [1.246, 6.258, 9.682], [5.55, 4.103, 10.492], [10.273, 4.129, 11.032], [7.896, 7.128, 7.937], [5.435, 1.147, 6.701], [3.135, 2.264, 6.193], [9.962, 4.317, 6.981], [8.716, 1.762, 13.307], [4.354, 2.448, 8.596], [2.32, 7.533, 7.679], [6.473, 6.124, 6.011], [8.878, 5.3, 6.258], [1.109, 0.936, 5.174], [4.182, 8.439, 9.389], [0.96, 6.769, 8.155], [9.624, 3.639, 8.428], [4.681, 8.892, 6.904], [5.628, 5.337, 7.162], [1.158, 2.202, 11.893], [3.78, 10.468, 5.095], [8.233, 9.033, 14.269], [4.319, 3.784, 13.339], [2.075, 10.352, 12.614], [5.182, 5.244, 20.726], [6.437, 1.742, 22.307], [7.554, 3.055, 17.209], [5.838, -0.09, 17.042], [7.905, 5.247, 20.912], [5.183, 1.743, 20.725], [5.145, -0.006, 22.682], [2.572, -0.033, 14.76], [5.143, 6.999, 22.681], [4.212, 9.174, 14.507], [9.234, 1.592, 16.921], [3.607, 6.001, 16.956], [-0.11, 3.495, 22.673], [9.021, 6.995, 21.2], [9.912, 6.949, 14.372], [5.979, 6.849, 16.002], [6.743, 3.421, 15.553], [0.779, 3.248, 16.077], [-0.092, 1.376, 18.642], [6.439, 8.741, 22.307], [-0.251, 8.052, 16.632], [2.657, 1.746, 20.921], [5.185, 8.74, 20.723], [9.02, 3.495, 21.199], [-0.109, -0.006, 22.674], [8.955, 6.971, 19.004], [7.907, 8.744, 20.913], [7.411, 4.953, 17.92], [2.565, 3.903, 15.614], [3.769, 6.998, 21.211], [4.655, 8.694, 17.302], [7.586, 6.993, 22.73], [2.332, 3.495, 22.733], [7.101, 9.092, 17.82], [5.144, 3.497, 22.682], [3.74, 0.11, 19.036], [7.584, 3.495, 22.725], [1.182, 8.744, 22.307], [9.236, 3.253, 19.025], [-0.11, 6.995, 22.674], [1.4, 7.401, 18.715], [1.107, 10.118, 18.425], [2.639, 5.514, 18.537], [3.547, 3.702, 18.967], [3.643, 1.861, 18.086], [-0.067, 5.239, 20.717], [1.556, 2.19, 17.713], [1.183, 5.243, 22.306], [6.438, 5.245, 22.306], [0.664, 9.311, 14.557], [6.822, 0.319, 15.421], [3.752, 0.801, 16.39], [9.02, -0.004, 21.201], [2.655, 8.747, 20.921], [2.331, -0.004, 22.736], [2.656, 5.246, 20.92], [-0.07, 1.743, 20.719], [7.586, -0.006, 22.728], [3.771, -0.004, 21.212], [9.191, -0.13, 19.094], [-0.308, 8.595, 18.559], [3.918, 7.499, 15.647], [2.811, 8.872, 18.329], [3.771, 3.497, 21.21], [0.946, 4.827, 17.716], [2.666, 5.018, 14.063], [5.896, 1.811, 17.805], [-0.068, 8.74, 20.719], [7.903, 1.744, 20.913], [1.184, 1.744, 22.305], [2.329, 6.995, 22.734], [9.532, 5.098, 18.282], [1.857, 6.791, 14.918], [6.335, 5.191, 14.299], [0.988, 1.392, 15.129], [6.232, 7.119, 18.199], [4.099, 1.105, 13.643], [3.89, 7.11, 19.161], [3.919, 2.262, 11.204], [6.011, 9.958, 13.363], [9.412, 4.129, 16.466], [2.384, 8.848, 16.324], [9.356, 0.374, 14.942], [7.495, 4.067, 12.735]]}, "run_times": ["melt and quench of 2 cells with the learned potential PET-MAD, 64 runs (156 atoms): 2,173 to 4,870 s each on 4 vCPUs (AMD EPYC, Intel Xeon).", "r²SCAN relaxation, 128 runs (156 atoms): 116 to 802 s each on 16 vCPUs (AMD EPYC, Intel Xeon).", "HSE06 single point, 4 runs (156 atoms): 356 to 681 s each on 16 vCPUs (AMD EPYC, Intel Xeon)."]}